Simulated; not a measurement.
{"formula": "Mg3Pd3Sn", "space_group": "Cmmm", "property": "Mössbauer parameters", "of": {"nucleus": "119Sn"}, "method": {"name": "r²SCAN", "program": "dft", "known_error": "In our tests its isomer shifts missed 27 measured ones by 0.12 mm/s on average, and its splittings were typically a quarter off, and too large for tin(II)."}, "notes": ["The parameters are for atoms at rest. Velocities are for the γ ray of 23.87 keV. The splitting has the sign of eQVzz, for the excited level's tabulated quadrupole moment Q of −132 mb (Stone, IAEA, INDC(NDS)-0833, 2021).", "The isomer shift is against CaSnO₃ or SnO₂, from the density at the nucleus by a straight line that is fitted to the measured shifts of 27 sites. How well it ranks similar crystals hasn't been tested.", "Spin–orbit coupling is left out, which can move the gradients at and beside Sn. In our tests it moved some heavy elements' by next to nothing, and Bi's in Bi₂Se₃ by over half."], "values": {"sites": {"Sn": {"isomer_shift_mm_per_s": 1.66, "quadrupole_splitting_mm_per_s": 0.65, "Vzz_1e21_V_per_m2": -7.57, "asymmetry": 0.51, "Vzz_axis": "along b"}}}, "structure": {"cell": {"a": 9.116, "b": 9.099, "c": 6.12}, "sites": [["Mg", "4g", 0.248, 0, 0], ["Mg", "4i", 0, 0.2421, 0], ["Mg", "4j", 0, 0.2595, 0.5], ["Pd", "4k", 0, 0, 0.2628], ["Pd", "8m", 0.25, 0.25, 0.2456], ["Sn", "4h", 0.2622, 0, 0.5]], "relaxed_in": "r²SCAN", "starting_structure": "a calculated one from the Alexandria database"}, "ground_state": {"method": "r²SCAN", "program": "dft", "energy_above_hull_meV_per_atom": 49, "magnetic_order": "none"}, "notes_on_the_results": {"notes": ["By Löwdin's projections, Sn's valence shell holds 1.54 s and 3.42 p electrons, of which the p orbital along the axis of Vzz holds 1.18 electrons, and the two across it 1.12 each on average. These counts move charge from anions to cations, so they compare only between sites with like neighbours, and to about 0.03 electron. In our tests an imbalance of under 0.2 electron followed the gradient poorly. In a few test crystals an s electron was worth about +3.6 mm/s of shift, and a p electron −0.4."]}, "run_times": {"this_property": ["r²SCAN single point with electric field gradients, 2 runs (14 atoms): 16 s (360 k-points) and 19 s (700 k-points) on 16 vCPUs (Intel Xeon).", "r²SCAN single point (14 atoms, 360 k-points): 22 s on 16 vCPUs (Intel Xeon).", "Together these used 15 vCPU-minutes."]}}